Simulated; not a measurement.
{"formula": "Cr2Rh3", "space_group": "I4/mmm", "property": "magnetic moments under pressure", "method": {"name": "r²SCAN, from cells of slightly less and more volume with the shape and atoms relaxed, at 0 K", "program": "dft", "known_error": "In our tests of r²SCAN on three strongly magnetic metals, the net moment's fall with pressure was within 12% of the measured one in two of them, but three times too small in YFe₂, and in 29 crystals whose d ln m/d ln V was 1 or more, another meta-GGA found no magnetic order in half, and typically differed by a factor of two in the rest."}, "notes": ["r²SCAN can give V, Cr or Mn moments that are too large, or that the real metal lacks, and may then make it far too soft. In one test, on ten metals in which a third or more of the atoms were of those elements and had at least 1 μB, three bulk moduli were 24 to 43% below the measured ones, and the rest within 18%.", "The remaining notes are on the crystal's structure and ground state.", "r²SCAN puts the magnetic metals Cr, Fe and Co too low in energy beside many of their compounds, so one that has been made can seem unstable, most of all where that element is among its competing phases.", "r²SCAN can give a metal moments that are too large, or that the real one lacks, and can choose the wrong order.", "r²SCAN's large moments on Cr made several metals' volumes over 5% too large in our tests."], "values": {"log_moment_slope_with_log_volume": 1.54, "hydrostatic_bulk_modulus_GPa": 200}, "structure": {"cell": {"a": 2.695, "c": 18.638}, "sites": [["Cr", "4e", 0, 0, 0.4008], ["Rh", "2a", 0, 0, 0], ["Rh", "4e", 0, 0, 0.1976]], "relaxed_in": "r²SCAN", "starting_structure": "a calculated one from the Alexandria database"}, "ground_state": {"method": "r²SCAN", "program": "dft", "energy_above_hull_meV_per_atom": 30, "magnetic_order": "antiferromagnetic"}, "notes_on_the_results": {"notes": ["With 2% less and more volume (steps of 0.02 in ln V), and the shape and atoms relaxed, in the same magnetic order, the pressure changes by +4.19 and −3.79 GPa, which is a bulk modulus of 200 GPa. Each 1% of volume changes a by 0.32% and c by 0.35%.", "The integral of the spin density's size, which is 1.31 μB per atom, changes by −3.15% when squeezed and by +3.01% when stretched, so d ln m/d ln V is 1.54."]}, "run_times": {"this_property": ["r²SCAN relaxation in a fixed cell, 4 runs (10 atoms, 640 k-points, spin-polarised): from 22 s (3 steps) to 33 s (2 steps) on 16 vCPUs, summing to 1.8 min.", "r²SCAN relaxation in a fixed cell, 2 runs (10 atoms, 640 k-points, spin-polarised): 4 s (3 steps) and 5 s (4 steps) on one H100 GPU.", "Together these used 28 vCPU-minutes and 9 s of an H100."]}}